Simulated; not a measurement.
{"formula": "CuFeS2", "space_group": "I-42d", "property": "the gap and the moments in a hybrid functional", "method": {"name": "a hybrid functional, starting from the crystal as relaxed in r²SCAN", "program": "dft", "settings": {"hybrid": "PBE0"}, "run_in": "PBE0", "as_run": ["The DFT code calculated the crystal as relaxed in r²SCAN, with no atom moved and in its magnetic order, in PBE0, which has 25% exact exchange at every range, with the rest of exchange and correlation from PBE."], "in_general": "Bands and any moments are made self-consistent in the hybrid from the ground state's magnetic order, with atoms held and without spin–orbit coupling. The less a crystal screens, the more exact exchange it needs. In our tests against 125 nonmagnetic solids' measured gaps, HSE06 was mostly nearer where PBE0 gave under 5 eV, which averaged 0.5 too wide. PBE0 was nearer above. Beyond 6.5 eV both fell short. The DFT code gives the levels and the moments, and our own scripts find the band edges among them."}, "notes": ["The DFT code calculated the crystal as relaxed in r²SCAN, with no atom moved and in its magnetic order, in PBE0, which has 25% exact exchange at every range, with the rest of exchange and correlation from PBE."], "values": {"band_gap_by_PBE0_in_eV": 2.27}, "structure": {"cell": {"a": 5.262, "c": 10.398}, "sites": [["Cu", "4a", 0, 0, 0], ["Fe", "4b", 0, 0, 0.5], ["S", "8d", 0.2548, 0.25, 0.125]], "relaxed_in": "r²SCAN", "starting_structure": "a measured one from the Crystallography Open Database"}, "notes_on_the_results": {"notes": ["Band gap (PBE0): 2.27 eV, indirect, from the zone-boundary point k = (0.5, 0.5, 0) to the zone-boundary point k = (0, 0, 1). The least direct gap is 2.39 eV, at the zone-boundary point k = (0.5, 0.5, 0). r²SCAN's own gap is 0.48 eV, and its least direct gap is 0.71 eV. Here k is in the reciprocal axes of the conventional cell.", "Moments in PBE0: Fe 3.67 (3.36 before) μB, with a net moment of 0.00 μB per formula unit."]}, "run_times": {"this_calculation": ["PBE0 single point (8 atoms, 75 k-points, spin-polarised): 74 s on 16 vCPUs (AMD EPYC).", "PBE0 single point with band energies (8 atoms, 75 k-points, bands at 6 k-points, spin-polarised): 4.8 min on 16 vCPUs (AMD EPYC).", "Together these used 96 vCPU-minutes."]}}